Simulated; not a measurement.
{"material": "amorphous SiO₂/largely crystalline HfO₂ with an oxide layer of 75% La and 25% Lu", "family": "dipole layers between amorphous silica and largely crystalline hafnia", "design": {"dopant": "Lu", "codopant": "La", "share": 75}, "added_cations_1e14_per_cm2": {"La": 5.44, "Lu": 1.81}, "method": "Learned potentials made this structure. NEP89 quenched the two films, and PET-MAD relaxed them, and then, with every mass set to 25 u, melted the middle of the stack at 5000 K, held it at 3200 K for 4.5 ps, cooled it to 1400 K in 9 ps and then to 100 K, and relaxed it. r²SCAN at 500 eV (PAW, Γ point, dipole correction) then relaxed it for up to 12 steps, towards 0.12 eV/Å. Atoms tagged 0 stayed where the potentials put them, and those tagged 2 moved as one body. The undoped stacks' and crystalline oxides' values were calculated beforehand in the DFT code, with the same PAW files. A threshold shift is the vacuum step of a blank, which is the same stack with a layer of HfO₂, less this stack's.", "check_against_measurements": "This method missed its check: for six elements, differences between mean shifts were 0.32 V off, where 0.25 was allowed and predicting no change gives 0.44. That supports a large change's direction, and not its size. The other quantities are unchecked. No measured shift was compared for Lu.", "limits": "There is no silicon channel, gate metal or fixed charge, and the layer was put at the interface by hand. The potentials have no explicit long-range electrostatics. PET-MAD's energies favour large dipoles more than r²SCAN's do, so it probably exaggerates differences between layers. The slab's free faces can set its gap. The melt's height is fixed by an assumed volume for each oxide, which the added thickness mostly repeats.", "note": "This is one small glass. Its step scatters from glass to glass by 0.6 to 1.2 V, depending on the layer, so only the mean of many is a prediction. A state's shares are as the DFT code divides it among the atoms, and another division would give other shares.", "zero_of_the_shifts": "The blank only adds HfO₂ to HfO₂, which should shift nothing, yet its vacuum step lies 0.26 ± 0.05 V from that of the stack with no layer, for an unknown cause. So the zero of these shifts is unsure by about that much, and those from the blank were mostly more negative than the measured ones.", "threshold_shift_of_all_cells_V": {"mean": -0.518, "standard_error": 0.065, "cells": 128, "mean_from_the_stack_with_no_layer": -0.254}, "r2SCAN": {"vacuum_step_hafnia_less_silica_eV": -0.42, "slab_gap_eV": 4.353, "highest_filled_state_shares": {"O": 0.92, "Si": 0.01, "Hf": 0.03, "Lu": 0.0, "La": 0.04}, "lowest_empty_state_shares": {"O": 0.06, "Si": 0.0, "Hf": 0.0, "Lu": 0.0, "La": 0.94}, "threshold_shift_V": -0.034, "largest_force_left_eV_per_angstrom": 0.102, "dopants": {"La": {"effective_coordination_number": 5.43, "oxygen_bond_angstrom": 2.443, "share_of_its_oxygens_on_Si": 0.79, "share_of_its_oxygens_on_Hf": 0.28}, "Lu": {"effective_coordination_number": 5.19, "oxygen_bond_angstrom": 2.205, "share_of_its_oxygens_on_Si": 0.82, "share_of_its_oxygens_on_Hf": 0.27}}, "Si_O_Si_bridges": 36, "oxygens_on_one_Si": 24, "O_O_bonds": 0}, "structure_from_the_learned_potentials": {"cell_angstrom": [10.5, 10.5, 30.0], "elements": "O O Si Si Si O O O Si O O Si O O Si O Si O Si Si O O O O O Si O Si O O O O Si O Si Si O O Si O O O O Si O O O O O O Si O O Si O O O O O O Si O Si O Si Si O O O Si Si O O O O O O O Hf O O Hf O Hf O Hf Hf O Hf O Hf Hf O O Hf O O O Hf O O O O O O Hf O O Hf O O Hf O O Hf O Hf O Hf O Hf Hf Hf O Hf O Hf O O O Hf O O O O O O O O O Hf O O Hf O O Lu O La O La O La O La O O O La La O Lu O O", "tags": "11100011100110011011101000011110000000100010011110101111001111101011100022111121112122111221121122212221122111211111211112212211121212112211111211111111111111111111", "positions_angstrom": [[6.234, 6.805, 14.079], [10.417, 8.986, 11.659], [7.173, 7.275, 10.517], [5.177, 0.056, 7.075], [10.236, 8.836, 7.461], [8.065, 0.122, 8.774], [2.194, 9.694, 10.195], [0.598, 0.9, 10.457], [2.668, 6.9, 14.568], [1.141, 4.42, 7.855], [4.697, 5.555, 5.894], [0.903, 0.517, 15.145], [1.685, 7.189, 13.293], [2.021, 5.082, 5.49], [1.091, 3.98, 6.288], [3.486, 8.828, 17.145], [6.751, 8.155, 13.349], [6.965, 6.523, 7.038], [0.497, 9.666, 10.376], [5.794, 4.542, 9.897], [1.426, 6.201, 9.922], [5.476, 10.496, 8.638], [8.302, 6.808, 9.471], [4.266, 1.364, 6.676], [8.49, 2.088, 7.045], [3.159, 6.142, 6.02], [2.283, 10.496, 5.704], [6.718, 10.231, 9.605], [2.005, 3.716, 11.71], [3.223, 1.783, 10.554], [6.121, 6.022, 10.515], [9.384, 10.019, 6.665], [2.674, 8.983, 6.218], [4.204, 9.258, 6.796], [2.622, 1.268, 6.688], [8.585, 3.684, 6.702], [8.774, 4.814, 7.882], [2.877, 6.382, 7.607], [2.137, 0.795, 9.82], [6.706, 0.15, 6.469], [2.934, 7.616, 5.336], [1.292, 8.655, 7.05], [8.903, 3.62, 14.605], [8.154, 0.487, 7.196], [1.854, 2.555, 6.11], [5.658, 9.292, 12.984], [3.016, 4.212, 9.222], [1.759, 6.85, 15.935], [4.612, 4.099, 11.007], [9.471, 7.399, 7.268], [3.156, 3.472, 10.624], [7.084, 4.106, 6.111], [6.855, 3.356, 10.254], [4.428, 9.06, 15.841], [6.513, 0.705, 10.868], [3.696, 8.182, 14.683], [10.009, 3.853, 5.855], [5.543, 4.683, 8.258], [5.963, 8.866, 16.207], [8.518, 2.096, 11.89], [6.996, 2.185, 11.443], [7.615, 7.603, 12.032], [4.892, 1.603, 15.923], [2.164, 1.002, 8.248], [9.73, 4.961, 14.095], [2.068, 5.464, 8.671], [1.728, 0.542, 13.699], [6.578, 8.675, 9.976], [3.4, 5.491, 14.318], [8.352, 6.4, 7.9], [6.032, 5.204, 6.784], [10.206, 9.215, 9.042], [9.423, 3.321, 23.019], [1.917, 10.182, 22.4], [9.706, 1.545, 20.99], [8.744, 1.498, 17.055], [7.322, 3.161, 18.553], [5.096, 3.88, 19.932], [3.359, 8.582, 22.849], [7.769, 6.752, 19.326], [7.026, 0.86, 19.777], [8.682, 4.854, 19.274], [10.001, 8.666, 24.664], [5.956, 3.804, 21.871], [1.948, 1.587, 24.325], [3.128, 1.545, 22.662], [8.954, 8.517, 19.228], [5.125, 5.764, 21.795], [7.912, 3.317, 16.373], [4.177, 3.364, 22.815], [8.734, 1.403, 22.814], [0.638, 10.459, 20.691], [0.018, 8.479, 20.716], [6.858, 4.738, 23.56], [6.032, 10.487, 21.664], [4.669, 1.385, 20.875], [9.814, 7.016, 22.778], [7.26, 7.728, 24.59], [5.985, 6.602, 23.639], [2.418, 6.886, 18.756], [9.928, 10.157, 22.524], [1.552, 3.538, 22.526], [2.028, 8.633, 24.479], [6.86, 2.021, 22.227], [9.676, 5.08, 12.453], [0.674, 6.908, 24.239], [1.771, 6.797, 22.54], [1.917, 1.647, 20.824], [6.244, 7.423, 20.647], [10.448, 7.31, 18.485], [1.94, 5.013, 24.548], [5.533, 2.079, 19.182], [0.953, 9.532, 15.885], [2.496, 5.13, 20.807], [1.37, 8.229, 17.378], [8.395, 8.826, 17.32], [8.767, 5.225, 22.78], [6.514, 1.609, 15.734], [1.14, 3.491, 20.353], [4.041, 4.885, 17.138], [1.176, 6.885, 20.448], [3.071, 5.158, 22.84], [0.559, 3.37, 24.22], [2.962, 8.11, 20.966], [8.43, 8.525, 23.185], [9.943, 1.405, 24.507], [3.726, 8.599, 19.177], [10.298, 5.308, 20.62], [5.333, 9.304, 20.048], [7.427, 10.318, 23.183], [3.753, 5.175, 18.975], [9.964, 5.196, 24.56], [6.497, 4.538, 15.76], [5.444, 8.373, 22.402], [7.491, 6.816, 22.212], [4.558, 1.672, 17.506], [3.989, 6.749, 23.9], [4.355, 0.006, 23.087], [9.99, 3.26, 19.108], [7.713, 8.952, 20.911], [8.782, 1.602, 19.065], [4.964, 6.894, 19.153], [7.759, 4.422, 21.041], [0.735, 10.255, 24.113], [9.813, 0.436, 14.583], [0.781, 4.448, 14.235], [7.915, 10.349, 15.908], [9.825, 10.37, 19.063], [7.368, 6.8, 16.251], [4.315, 0.142, 15.334], [5.405, 4.527, 13.813], [1.25, 1.8, 16.006], [4.289, 0.542, 12.9], [8.702, 4.963, 17.255], [10.469, 2.254, 12.83], [2.16, 3.81, 18.696], [4.146, 2.639, 14.937], [1.875, 9.543, 19.027], [10.201, 8.477, 13.835], [2.236, 3.895, 16.139], [9.297, 6.365, 14.769], [1.119, 5.648, 11.932], [7.908, 8.817, 14.317], [5.903, 2.358, 12.644]]}, "structure_after_r2SCAN": {"cell_angstrom": [10.5, 10.5, 30.0], "elements": "O O Si Si Si O O O Si O O Si O O Si O Si O Si Si O O O O O Si O Si O O O O Si O Si Si O O Si O O O O Si O O O O O O Si O O Si O O O O O O Si O Si O Si Si O O O Si Si O O O O O O O Hf O O Hf O Hf O Hf Hf O Hf O Hf Hf O O Hf O O O Hf O O O O O O Hf O O Hf O O Hf O O Hf O Hf O Hf O Hf Hf Hf O Hf O Hf O O O Hf O O O O O O O O O Hf O O Hf O O Lu O La O La O La O La O O O La La O Lu O O", "tags": "11100011100110011011101000011110000000100010011110101111001111101011100022111121112122111221121122212221122111211111211112212211121212112211111211111111111111111111", "positions_angstrom": [[6.481, 6.998, 14.147], [10.367, 9.179, 11.678], [7.215, 7.296, 10.515], [5.177, 0.056, 7.075], [10.236, 8.836, 7.461], [8.065, 0.122, 8.774], [2.178, 9.718, 10.199], [0.62, 0.977, 10.4], [3.011, 7.211, 14.386], [1.141, 4.42, 7.855], [4.697, 5.555, 5.894], [1.215, 0.76, 15.024], [1.998, 7.557, 13.149], [2.021, 5.082, 5.49], [1.091, 3.98, 6.288], [3.89, 9.071, 17.004], [7.006, 8.288, 13.311], [6.965, 6.523, 7.038], [0.479, 9.741, 10.36], [5.844, 4.566, 9.882], [1.548, 6.209, 9.965], [5.476, 10.496, 8.638], [8.319, 6.822, 9.452], [4.266, 1.364, 6.676], [8.49, 2.088, 7.045], [3.159, 6.142, 6.02], [2.283, 10.496, 5.704], [6.722, 10.241, 9.606], [2.124, 3.688, 11.701], [3.303, 1.769, 10.495], [6.161, 6.039, 10.52], [9.384, 10.019, 6.665], [2.674, 8.983, 6.218], [4.204, 9.258, 6.796], [2.622, 1.268, 6.688], [8.585, 3.684, 6.702], [8.774, 4.814, 7.882], [2.877, 6.382, 7.607], [2.165, 0.81, 9.815], [6.706, 0.15, 6.469], [2.934, 7.616, 5.336], [1.292, 8.655, 7.05], [9.247, 3.776, 14.498], [8.154, 0.487, 7.196], [1.854, 2.555, 6.11], [5.923, 9.404, 12.892], [3.019, 4.174, 9.169], [2.15, 7.136, 15.779], [4.657, 4.112, 10.949], [9.471, 7.399, 7.268], [3.225, 3.453, 10.57], [7.084, 4.106, 6.111], [6.924, 3.392, 10.204], [4.811, 9.33, 15.703], [6.515, 0.766, 10.83], [4.053, 8.478, 14.539], [10.009, 3.853, 5.855], [5.543, 4.683, 8.258], [6.338, 9.166, 16.115], [8.578, 2.127, 11.828], [7.056, 2.231, 11.398], [7.743, 7.595, 11.994], [5.249, 1.847, 15.861], [2.164, 1.002, 8.248], [10.03, 5.149, 14.024], [2.068, 5.464, 8.671], [2.027, 0.714, 13.578], [6.587, 8.688, 9.984], [3.655, 5.789, 13.971], [8.352, 6.4, 7.9], [6.032, 5.204, 6.784], [10.206, 9.215, 9.042], [9.978, 3.594, 22.86], [2.472, 10.455, 22.241], [10.263, 1.828, 20.835], [9.126, 1.69, 16.942], [7.828, 3.418, 18.457], [5.61, 4.158, 19.751], [3.914, 8.855, 22.689], [8.269, 7.006, 19.167], [7.537, 1.105, 19.632], [9.228, 5.125, 19.13], [10.556, 8.939, 24.504], [6.506, 4.076, 21.71], [2.503, 1.86, 24.166], [3.684, 1.819, 22.503], [9.464, 8.772, 19.086], [5.68, 6.044, 21.635], [8.309, 3.527, 16.3], [4.732, 3.637, 22.655], [9.289, 1.676, 22.655], [1.19, 10.716, 20.523], [0.546, 8.742, 20.573], [7.413, 5.011, 23.4], [6.585, 10.749, 21.511], [5.21, 1.682, 20.757], [10.369, 7.289, 22.618], [7.815, 8.002, 24.431], [6.54, 6.875, 23.479], [2.921, 7.159, 18.619], [10.483, 10.43, 22.364], [2.107, 3.811, 22.366], [2.584, 8.907, 24.319], [7.418, 2.3, 22.061], [10.029, 5.153, 12.38], [1.229, 7.181, 24.079], [2.326, 7.07, 22.381], [2.462, 1.921, 20.661], [6.756, 7.681, 20.492], [10.936, 7.527, 18.37], [2.495, 5.286, 24.389], [6.041, 2.332, 19.055], [1.318, 9.81, 15.813], [3.033, 5.396, 20.645], [1.828, 8.499, 17.26], [8.845, 9.05, 17.184], [9.322, 5.498, 22.62], [6.867, 1.858, 15.655], [1.661, 3.749, 20.207], [4.443, 5.25, 16.918], [1.708, 7.149, 20.324], [3.626, 5.431, 22.68], [1.114, 3.643, 24.06], [3.517, 8.374, 20.811], [8.985, 8.798, 23.026], [10.498, 1.678, 24.347], [4.248, 8.862, 19.021], [10.828, 5.563, 20.503], [5.85, 9.572, 19.889], [7.982, 10.592, 23.023], [4.255, 5.454, 18.78], [10.519, 5.469, 24.4], [6.888, 4.73, 15.715], [5.999, 8.646, 22.242], [8.041, 7.098, 22.051], [4.979, 1.844, 17.461], [4.544, 7.022, 23.741], [4.91, 0.279, 22.927], [10.514, 3.52, 18.942], [8.234, 9.219, 20.752], [9.29, 1.854, 18.936], [5.487, 7.161, 18.974], [8.302, 4.698, 20.885], [1.29, 10.528, 23.953], [10.116, 0.635, 14.489], [1.108, 4.808, 14.24], [8.236, 10.561, 15.79], [10.326, 10.622, 18.925], [7.69, 7.005, 16.244], [4.658, 0.413, 15.22], [5.691, 4.716, 13.822], [1.541, 2.085, 15.823], [4.437, 0.561, 12.782], [9.159, 5.182, 17.111], [10.562, 2.402, 12.69], [2.661, 4.087, 18.539], [4.46, 2.957, 15.01], [2.38, 9.81, 18.913], [10.499, 8.659, 13.846], [2.546, 4.175, 16.061], [9.523, 6.547, 14.649], [1.533, 5.734, 12.042], [8.193, 9.001, 14.198], [5.991, 2.457, 12.604]]}, "run_times": ["melt and quench of 2 cells with the learned potential PET-MAD, 64 runs (164 atoms): 2,238 to 6,788 s each on 4 vCPUs (AMD EPYC, Intel Xeon).", "r²SCAN relaxation, 128 runs (164 atoms): 142 to 1,430 s each on 16 vCPUs (AMD EPYC, Intel Xeon).", "HSE06 single point, 4 runs (164 atoms): 454 to 847 s each on 16 vCPUs (AMD EPYC, Intel Xeon)."]}